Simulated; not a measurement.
{"formula": "BiGaTe", "space_group": "Cm", "property": "large polarons", "method": {"name": "r²SCAN+rVV10, by Fröhlich's model and Feynman's solution of it, from the band masses, the Born charges and the vibrations at Γ, with the response to a field in r²SCAN", "program": "dft", "known_error": "In our tests on six simple semiconductors and halides, the electrons' coupling lay within 20% of the value that follows from measurements in five (listed by Devreese, arXiv:cond-mat/0004497) and was half of it in CuCl (whose measured phonon we took from memory), and holes, edges of d or f bands and compounds of Pb, Bi or Po weren't tested."}, "notes": ["Spin–orbit coupling is left out. Where an edge is made of the levels of Bi or Te, other than s levels, it can change that carrier's mass severalfold, and the other values change with the mass.", "Masses are in electron masses, at the polar phonons' energy from each band edge, and α is the Fröhlich coupling. The model leaves out short-range forces, which can trap a carrier whatever its α.", "Here k is in the reciprocal vectors of the cell that is given.", "The remaining notes are on the crystal's structure and ground state.", "The ground state's two gaps alone don't show whether spin–orbit coupling has inverted the bands.", "Without spin–orbit coupling, the gap in r²SCAN+rVV10 of a compound of Pb, Bi or Po can be far wider than the real one, as it is in PbTe and Bi₂Te₃.", "With spin–orbit coupling a gap in r²SCAN+rVV10 is usually too narrow, unless the bands are inverted, so it needn't be nearer the real one than the gap without."], "caution": "Some of these results are doubtful; see the notes after them.", "values": {"electron_frohlich_coupling": 0.169, "electron_polaron_binding_meV": 3.4, "electron_polaron_mass_m_e": 0.18, "hole_frohlich_coupling": 0.302, "hole_polaron_binding_meV": 6.3, "hole_polaron_mass_m_e": 0.49, "mean_longitudinal_polar_phonon_meV": 20}, "structure": {"cell": {"a": 16.307, "b": 4.151, "c": 6.856, "beta": 115.49}, "sites": [["Bi", "2a", 0, 0, 0], ["Bi", "2a", 0.4931, 0, 0.678], ["Ga", "2a", 0.1836, 0, 0.2512], ["Ga", "2a", 0.674, 0, 0.7872], ["Te", "2a", 0.2502, 0, 0.6809], ["Te", "2a", 0.7798, 0, 0.2101]], "relaxed_in": "r²SCAN+rVV10", "starting_structure": "a calculated one from the Alexandria database"}, "ground_state": {"method": "r²SCAN+rVV10", "program": "dft", "energy_above_hull_meV_per_atom": 52, "magnetic_order": "none"}, "notes_on_the_results": {"notes": ["ε∞ is 9.79 and ε₀ is 11.4, and 1/ε∞ − 1/ε₀, as a mean over directions, is 0.0145. The longitudinal polar modes that screen most lie between 13 and 27 meV.", "Electrons, at a point near k = (0.49, 0, −0.52): the conductivity mass is 0.18, and α uses ⟨√m⟩² = 0.20. Summed over the polar modes, α is 0.17, and with a mean phonon of 20 meV the length √(ħ/2mω) is 31.0 Å. The polaron is bound by 3.4 meV, and its mass is 0.18. With the band's anisotropy, the coupling adds to the polaron's mass, to first order, as α = 0.19 would in a round band. By direction and band, the masses run from about 0.094 to 0.39 or more, so one mass stands for them only roughly. Another valley at a point near k = (0, 0.36, 0), 0.09 eV further from the gap, is left out.", "Holes, at a point near k = (0.34, 0, −0.39): the conductivity mass is 0.46, and α uses ⟨√m⟩² = 0.63. Summed over the polar modes, α is 0.30, and with a mean phonon of 21 meV the length √(ħ/2mω) is 17.0 Å. The polaron is bound by 6.3 meV, and its mass is 0.49. With the band's anisotropy, the coupling adds to the polaron's mass, to first order, as α = 0.40 would in a round band. By direction and band, the masses run from about 0.20 to 3.4 or more, so one mass stands for them only roughly. Another valley at a point near k = (0.84, 0, 0.16), 0.11 eV further from the gap, is left out.", "Each band within 0.12 eV of an edge is calculated out to 0.4 Å⁻¹ from it, and interpolated smoothly between the calculated directions. The conductivity mass is from the carriers' mean squared speed in those bands, by Boltzmann's weights. Their kT is set to two fifths of the phonons' energy, so that a parabolic band's current would be carried at that energy.", "For the coupling and the range of masses, a band is taken as a parabola in each direction, which understates α and the polaron's mass where it flattens further out. Where it doesn't reach the phonons' energy, the parabola is fitted where it comes nearest to that, and is rough. In the coupling, a split-off band counts by its Boltzmann factor at 300 K, or is left out if it's over 0.04 eV away and flat in some direction. A polaron's mass is the conductivity mass times the factor that Feynman's whole solution gives for the ellipsoid that best fits its band.", "With so narrow a calculated gap, ε∞ and a light band's mass can be far off, and the polarons' values with them.", "Spin–orbit coupling may invert the bands, and these values, which leave it out, could then be far off."]}, "run_times": {"this_property": ["r²SCAN+rVV10 finite-difference Γ-point phonons with their ground state (6 atoms, 135 k-points): 51 s on 16 vCPUs (AMD EPYC).", "r²SCAN DFPT permittivity and Born charges with their ground state (6 atoms, 135 k-points, 525-point k-mesh for the density and further k-points of its own for the field's response): 2.4 min on 16 vCPUs (Intel Xeon).", "r²SCAN+rVV10 single point with band energies, 2 runs (6 atoms, 48 k-points, bands at 197 k-points): 9 to 20 s each on 16 vCPUs.", "r²SCAN+rVV10 single point with band energies, 8 runs (6 atoms, 48 k-points): from 4 s (bands at 1 k-point) to 6 s (bands at 15 k-points) on 4 vCPUs (AMD EPYC), summing to 36 s.", "r²SCAN+rVV10 single point with band energies (6 atoms, 48 k-points, bands at 197 k-points): 65 s on 4 vCPUs (Intel Xeon).", "Together these used 66 vCPU-minutes."]}}